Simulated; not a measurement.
{"material": "perovskite SrTiO₃ with 1 Sc for Ti and 1 Ta for Ti in 8 formula units, in the lowest arrangement found, stress-free", "wanted": "its permittivity, soft modes and gap, as a capacitor's dielectric", "series": ["perovskite SrTiO₃ with 1 M for Ti and 1 Ta for Ti in 8 formula units, in the lowest arrangement found, stress-free: M changes", "perovskite SrTiO₃ with 1 Sc for Ti and 1 M for Ti in 8 formula units, in the lowest arrangement found, stress-free: M changes", "perovskite SrTiO₃ with 1 Sc for Ti in 8 formula units, made neutral, in the lowest arrangement found, stress-free: what makes it neutral changes", "perovskite SrTiO₃ with n times 1 Sc for Ti and 1 Ta for Ti, in the lowest arrangement found, stress-free: the share changes", "perovskite ATiO₃ with 1 Sc for Ti and 1 Ta for Ti in 8 formula units, in the lowest arrangement found, stress-free: A changes", "perovskite SrMO₃ with 1 Sc for M and 1 Ta for M in 8 formula units, in the lowest arrangement found, stress-free: M changes"], "method": "Plane-wave PAW DFT in VASP 6.6.1 (a patched build, r10), at 0 K and without spin, in a neutral periodic cell, Sr₈Ti₆ScTaO₂₄. It has a cutoff of 600 eV, mostly the GW potentials, a correction for Pulay stress, and 8 k-points, moved a quarter of a step off Γ. The learned potential PET-MAD relaxed all 3 distinct arrangements of the added and missing atoms. It then searched for distortions from 40 shaken starts, and PBEsol relaxed its lowest 3 minima and went on from the lowest. As the cell repeats, its added Ta and Sc atoms form endless rows of sites under 4 Å apart. Each functional relaxed the atoms and the lattice itself, and went on downhill wherever a vibration at Γ was unstable, alone or with a strain, whose stiffness was taken from the learned potential. So only distortions with this cell's period were tried. Force constants are by central differences: along all 117 directions in PBEsol, and along the soft and polar ones (24 in r²SCAN+rVV10 and 26 in the LDA) in the others, with PBEsol's between the rest. Optical permittivities and Born charges are by perturbation theory, which VASP doesn't have for meta-GGAs. So each permittivity that is labelled r²SCAN+rVV10 has that functional's structure and forces, but PBEsol's optical part and Born charges on that structure. For fields of 1 MV/cm, the atoms are relaxed at fixed strain under the field's forces on their zero-field Born charges, with the symmetry that the field leaves. Gaps are on a finer mesh through Γ. A hybrid's is for the r²SCAN+rVV10 structure, as PBEsol's gap there plus the hybrid's change from it on a coarse mesh. The dielectric-dependent hybrid is PBE0 with its share of exact exchange set to 1 over PBEsol's mean optical permittivity there.", "definitions": "Permittivities are relative and at fixed strain, for one domain with classical ions at 0 K, and have no part from moving walls, hopping defects or carriers. a, b and c are the conventional axes of the ideal perovskite structure, as this cell deforms them. Where it shears them, values along a, b and c are along the three perpendicular directions that lie nearest to them. A mean is a third of the trace. A numerical range is for every force constant being 0.1 eV/Å² stiffer or softer, and a permittivity is given as over a value where a direction that carries a dipole is too flat to resolve. The permittivity between two fields is the change in electric displacement over the change in field, each applied to the relaxed cell. An axis's soft mode is the lowest transverse vibration that gives at least a tenth of the ions' permittivity along it, or else the one that gives most. Where several give about a tenth, a slight change in the forces can change which that is. A negative frequency is an imaginary one. A polar distortion is one that allows a polarisation which the ions on their ideal sites wouldn't, and may be only a dopant's off-centring. Shifts are from the nearest ideal sites, less the anions' mean shift. Their polarisation has no part from the electrons, and includes that of the atoms that move around a dopant or vacancy, which isn't ferroelectricity. Space groups hold within 0.012 Å, and coordinations are Hoppe's effective ones. A cell's framework is the bonds of the cations on Ti's sites, up to 1.3 times each one's mean length. The cell counts as its phase while it keeps most of the ideal framework's bonds, gains few others, and keeps roughly its shape, so it may be tilted, distorted, or rebuilt around a dopant.", "known_errors": ["Against measurements, where the first method is judged by marks that were set beforehand. In these checks alone, a cell with any polar distortion counts as having a 1/ε of 0, since none of the measured crystals is ferroelectric.", "1/ε of titanates and KTaO₃ at room temperature, in r²SCAN+rVV10, PBEsol and the LDA: 5 values are off by a mean 46%, 61% and 32%, or with signs −43%, −61% and −12% (mark 20%). That misses. Scored again afterwards, with each polar cell's own permittivity: 5 values are off by a mean 36%, 42% and 32%, or with signs −33%, −41% and −12%.", "1/ε of rutile, titanates and BaZrO₃ under 50 K, in r²SCAN+rVV10, PBEsol and the LDA: 6 values are off by a mean 32%, 49% and 31%, or with signs −27%, −49% and −2.7% (mark 20%). That misses.", "1/ε between undoped oxides or their axes, in r²SCAN+rVV10, PBEsol and the LDA: 20 changes are off by 23%, 24% and 26% of their mean size (mark 50%); the sign is right in 20, 20 and 20 of 20 (mark 80%). That passes. Scored again afterwards, with each polar cell's own permittivity: 20 changes are off by 24%, 26% and 26% of their mean size; the sign is right in 20, 19 and 20 of 20.", "1/ε with doping or alloying, in rutile, perovskites and MgO, where Al in rutile has only a sign, in r²SCAN+rVV10, PBEsol and the LDA: 7 changes are off by 132%, 122% and 136% of their mean size (mark 50%); the sign is right in 8, 5 and 7 of 10 (mark 80%). That misses. Scored again afterwards, with each polar cell's own permittivity: 7 changes are off by 62%, 72% and 63% of their mean size; the sign is right in 8, 6 and 7 of 10.", "Whether a crystal, alloy or strained film is ferroelectric when cold, in r²SCAN+rVV10, PBEsol and the LDA: it's right in 17, 15 and 17 of 19 (mark 80%). That passes.", "SrTiO₃'s permittivity between ±1 MV/cm at room temperature, from a fit that is probably extrapolated, and which of two directions in rutile a field lowers more, in r²SCAN+rVV10, PBEsol and the LDA: 1 value is off by 39%, 54% and 17%, or with signs 39%, 54% and 17% (mark 30%); the sign is right in 1, 1 and 1 of 1 (mark 100%). That misses.", "Undoped oxides' soft modes at room temperature, in r²SCAN+rVV10, PBEsol and the LDA: 11 values are off by a mean 17%, 27% and 15%, or with signs −14%, −27% and −9% (mark 15%). That misses.", "Undoped oxides' lattice constants at room temperature, in r²SCAN+rVV10, PBEsol and the LDA: 12 values are off by a mean 0.2%, 0.3% and 1.2%, or with signs −0.2%, −0.3% and −1.2% (mark 0.5%). That passes.", "Undoped oxides' optical permittivity, which for the first method is PBEsol's on its structure, in r²SCAN+rVV10, PBEsol and the LDA: 7 values are off by a mean 15%, 16% and 15%, or with signs 15%, 16% and 15% (mark 10%). That misses.", "Undoped oxides' gaps, mostly optical ones, in HSE06, the dielectric-dependent hybrid, r²SCAN+rVV10, PBEsol and the LDA: 18 values are off by a mean 8%, 6%, 29%, 42% and 40%, or with signs −2.6%, 3.0%, −29%, −42% and −40% (mark 10%); 11 changes are off by 38%, 20%, 38%, 48% and 43% of their mean size (mark 50%); the sign is right in 10, 11, 10, 9 and 10 of 11 (mark 80%). That passes.", "Undoped SrTiO₃ is slightly ferroelectric here in r²SCAN+rVV10 and PBEsol, but not in the LDA, so a change that undoes this can raise its permittivity. The real crystal isn't polar even when cold, because of its ions' quantum motion, which is left out here.", "A ferroelectric cell's permittivity is that of one frozen domain. So a dopant or strain that makes it more polar can lower it here, and yet raise it at room temperature, by bringing the Curie point nearer. No such permittivity has a check against measurements.", "A finer k-mesh moved a soft mode's force constant by up to 0.1 eV/Å² in rutile, anatase and SrTiO₃, which is about 3% of a permittivity of 100, and 30% of one of 1,000. Equivalent axes can differ by as much. Four cases were repeated whole on finer meshes, which moved their gaps by under 1%.", "In the first 63 repeats in Quantum ESPRESSO, with other potentials, PBEsol's 1/ε differed by a median 3%. Soft crystals differed more: KTaO₃'s permittivity was about 330 here and 2,500 there, and BaO's 109 and 75.", "A doped cell is one arrangement, and not an average over them. So the arrangement, and the cell's shape, can decide the sign of a change, and of a trend with the share.", "The learned potential slightly favours polar forms. Of the first 135 cells that were searched again from another seed, two ended lower, by 1 and 4 meV per formula unit. "], "doubts": ["Some of these results are doubtful; see the notes after them."], "static_permittivity_along_a_b_c": {"r²SCAN+rVV10": [232, 73.8, 197], "PBEsol": [224, 67.3, 190], "LDA": [630, 101, 630]}, "mean_static_permittivity": {"r²SCAN+rVV10": 168, "PBEsol": 160}, "principal_static_permittivities": {"r²SCAN+rVV10": [71.0, 183, 249], "PBEsol": [66.0, 159, 256], "LDA": [101, 293, 960]}, "optical_permittivity_along_a_b_c": {"PBEsol on the r²SCAN+rVV10 structure": [5.79, 5.59, 5.77], "PBEsol": [5.76, 5.55, 5.75], "LDA": [5.87, 5.73, 5.87]}, "along a (the most polarisable axis in PBEsol)": {"static_permittivity's_numerical_range": {"r²SCAN+rVV10": [203, 322], "PBEsol": [187, "no upper bound"], "LDA": [414, "no upper bound"]}, "permittivity_between_fields_of_±1_MV_per_cm": {"r²SCAN+rVV10": 161, "PBEsol": 179, "LDA": 149}, "polarisation_gained_in_each_field_uC_per_cm2": {"r²SCAN+rVV10": [18.51, 9.79], "PBEsol": [21.6, 9.99], "LDA": [12.5, 13.78]}, "energy_stored_in_each_field_J_per_cm3": {"r²SCAN+rVV10": [3.93, 4.02], "PBEsol": [3.99, 4.18], "LDA": [4.61, 4.77]}}, "soft_mode_along_a_b_c_per_cm": {"r²SCAN+rVV10": [44, 132, 87], "PBEsol": [38, 128, 38], "LDA": [33, 97, 33]}, "its_share_of_the_ions'_permittivity": {"r²SCAN+rVV10": [0.11, 0.16, 0.34], "PBEsol": [0.2, 0.12, 0.18], "LDA": [0.63, 0.15, 0.63]}, "the_cell's_lowest_and_highest_optical_vibration_per_cm": {"PBEsol": [38, 849]}, "gap_eV": {"r²SCAN+rVV10": 2.33, "PBEsol": 1.98, "LDA": 1.89, "HSE06": 3.44, "dielectric-dependent hybrid": 3.51}, "dielectric-dependent_hybrid's_share_of_exact_exchange": 0.175, "space_group": {"r²SCAN+rVV10": "P1, with a polar distortion", "PBEsol": "P1, with a polar distortion", "LDA": "Cm, with a polar distortion"}, "a_b_c_A": {"r²SCAN+rVV10": [3.93, 3.934, 3.93], "PBEsol": [3.923, 3.929, 3.924], "LDA": [3.89, 3.881, 3.89]}, "angles_deg": {"r²SCAN+rVV10": [90.0, 90.2, 90.0], "PBEsol": [90.0, 90.2, 90.0], "LDA": [90.0, 90.3, 90.0]}, "volume_per_formula_unit_A3": {"r²SCAN+rVV10": 60.76, "PBEsol": 60.5, "LDA": 58.72}, "mean_polar_shift_of_Ti_along_a_b_c_A": {"r²SCAN+rVV10": [-0.021, 0.088, -0.025], "PBEsol": [-0.028, 0.097, -0.033], "LDA": [0.004, 0.065, -0.004]}, "polarisation_of_the_ions'_shifts_by_formal_charges_uC_per_cm2": {"r²SCAN+rVV10": 11.0, "PBEsol": 12.8}, "mean_angle_at_the_anions_that_join_octahedra_deg": {"r²SCAN+rVV10": 168.8, "PBEsol": 167.5, "LDA": 167.6}, "what_explains_them_in_r²SCAN+rVV10": {"by_element": {"Sr": {"mean_bond_A": 2.73, "shortest_bond_A": 2.509, "coordination": 10.8, "largest_shift_A": 0.14, "mean_PBEsol_born_charge_along_a_b_c_e": [2.55, 2.53, 2.55]}, "Ti": {"mean_bond_A": 1.951, "shortest_bond_A": 1.853, "coordination": 5.8, "largest_shift_A": 0.11, "mean_PBEsol_born_charge_along_a_b_c_e": [6.77, 6.53, 6.75]}, "Ta": {"mean_bond_A": 1.972, "shortest_bond_A": 1.934, "coordination": 6.0, "largest_shift_A": 0.02, "mean_PBEsol_born_charge_along_a_b_c_e": [7.95, 6.82, 7.95]}, "Sc": {"mean_bond_A": 2.062, "shortest_bond_A": 2.05, "coordination": 6.0, "largest_shift_A": 0.02, "mean_PBEsol_born_charge_along_a_b_c_e": [5.16, 4.78, 5.16]}, "O": {"largest_shift_A": 0.37, "mean_PBEsol_born_charge_along_a_b_c_e": [-3.09, -2.96, -3.09]}}, "framework's_bonds": {"ideal": 48, "lost": 0, "new": 0}, "valence_edge": {"over_the_mean_potential_at_the_oxygen_cores_eV": 122.23, "elements'_shares": {"O": 0.97}}, "conduction_edge": {"over_the_mean_potential_at_the_oxygen_cores_eV": 124.56, "elements'_shares": {"Ti": 0.81, "Ta": 0.13}}}, "changes": {"from": "perovskite SrTiO₃, stress-free", "1000 over the mean static permittivity": {"r²SCAN+rVV10": 4.5, "PBEsol": 3.1, "LDA": 0.7, "methods_agree_on_the_sign": "yes"}, "the permittivity between fields of ±1 MV/cm along the most polarisable axis": {"r²SCAN+rVV10": -78.0, "PBEsol": -88.0, "LDA": -46.0, "methods_agree_on_the_sign": "yes"}, "the gap, in eV": {"r²SCAN+rVV10": -0.05, "PBEsol": -0.14, "LDA": -0.09, "HSE06": -0.05, "dielectric-dependent hybrid": 0.09, "methods_agree_on_the_sign": "no"}}, "r²SCAN+rVV10_structure": {"cell_A": [[7.86, 0.001, -0.011], [0.001, 7.868, -0.003], [-0.011, -0.003, 7.861]], "fractional_positions": {"Sr": "0.9910 0.9999 0.0078; 0.9962 0.9977 0.4944; 0.9928 0.5080 0.0048; 0.9952 0.5087 0.4960; 0.5037 0.9978 0.0017; 0.5047 0.9968 0.4929; 0.5020 0.5096 0.0025; 0.5069 0.5108 0.4913", "Ti": "0.2457 0.2586 0.2509; 0.2488 0.7605 0.2480; 0.7454 0.2549 0.2455; 0.7480 0.2585 0.7452; 0.7490 0.7553 0.2483; 0.7517 0.7605 0.7481", "Ta": "0.2498 0.2491 0.7497", "Sc": "0.2492 0.7491 0.7504", "O": "0.2541 0.2799 0.0017; 0.0020 0.2396 0.2497; 0.2583 0.9987 0.2195; 0.2485 0.2141 0.4997; 0.9996 0.2802 0.7514; 0.2181 0.0057 0.7837; 0.2495 0.7136 0.0108; 0.9987 0.7556 0.2509; 0.2438 0.4922 0.2810; 0.2510 0.7769 0.4899; 0.9896 0.7136 0.7493; 0.2838 0.4904 0.7180; 0.7498 0.2395 0.0022; 0.5018 0.2548 0.2536; 0.7440 0.9980 0.2583; 0.7519 0.2549 0.5022; 0.5016 0.2139 0.7507; 0.7814 0.9987 0.7439; 0.7520 0.7555 0.0029; 0.5029 0.7412 0.2489; 0.7580 0.4970 0.2442; 0.7494 0.7414 0.4987; 0.5105 0.7768 0.7528; 0.7196 0.4921 0.7581"}}, "notes_on_the_results": {"doubts": ["In r²SCAN+rVV10, PBEsol and the LDA a vibration that carries a dipole is so soft that the static permittivity along a (the most polarisable axis in PBEsol) is uncertain by more than 20%.", "The functionals end in different space groups, which adds to their differences.", "In r²SCAN+rVV10 and PBEsol a field of 1 MV/cm seems to switch the cell to another polarisation or form, which may even lie slightly lower, so the permittivity between the fields includes that jump, and may not be reversible.", "In r²SCAN+rVV10, PBEsol and the LDA the cell is polar, so its permittivity may be a frozen ferroelectric's, and far from that at room temperature."]}, "run_times": ["a search with the learned potential PET-MAD (40 atoms): 388 s on 16 vCPUs (AMD EPYC).", "PBEsol relaxation in VASP, 4 runs (40 atoms): 629 to 772 s each on 32 vCPUs (AMD EPYC).", "PBEsol forces on displaced atoms in VASP, 13 runs (40 atoms): 1,074 to 2,723 s each on 32 vCPUs (AMD EPYC, Intel Xeon).", "r²SCAN+rVV10 relaxation in VASP, 2 runs (40 atoms): 622 to 2,154 s each on 32 vCPUs (Intel Xeon).", "PBEsol permittivity and Born charges by perturbation theory in VASP, 2 runs (40 atoms): 1,839 to 1,972 s each on 32 vCPUs (AMD EPYC).", "r²SCAN+rVV10 forces on displaced atoms in VASP, 11 runs (40 atoms): 831 to 1,482 s each on 32 vCPUs (AMD EPYC, Intel Xeon).", "r²SCAN+rVV10 relaxation under constant forces in VASP, 7 runs (40 atoms): 661 to 1,679 s each on 32 vCPUs (AMD EPYC, Intel Xeon).", "r²SCAN+rVV10 levels on a fine mesh in VASP (40 atoms): 1,314 s on 32 vCPUs (AMD EPYC).", "PBEsol relaxation under constant forces in VASP, 2 runs (40 atoms): 488 to 921 s each on 32 vCPUs (AMD EPYC, Intel Xeon).", "PBEsol levels on a fine mesh in VASP, 2 runs (40 atoms): 865 to 867 s each on 32 vCPUs (AMD EPYC).", "LDA relaxation in VASP (40 atoms): 576 s on 32 vCPUs (Intel Xeon).", "LDA forces on displaced atoms in VASP, 3 runs (40 atoms): 1,125 to 1,576 s each on 32 vCPUs (AMD EPYC).", "LDA permittivity and Born charges by perturbation theory in VASP (40 atoms): 1,992 s on 32 vCPUs (Intel Xeon).", "LDA relaxation under constant forces in VASP, 2 runs (40 atoms): 960 to 1,109 s each on 32 vCPUs (AMD EPYC).", "LDA levels on a fine mesh in VASP (40 atoms): 1,069 s on 32 vCPUs (AMD EPYC).", "HSE06 single point in VASP (40 atoms): 2,367 s on 32 vCPUs (AMD EPYC).", "dielectric-dependent hybrid single point in VASP (40 atoms): 1,546 s on 32 vCPUs (AMD EPYC)."]}